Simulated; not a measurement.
{"formula": "HfGeTe4", "space_group": "Cmc2_1", "property": "Pockels effect", "method": {"name": "r²SCAN perturbation theory for χ⁽²⁾, the Raman tensors and the Born charges, and r²SCAN+rVV10 finite displacements for the vibrations at Γ, in a clamped cell at 0 K and at low optical frequency", "program": "The DFT code, with our own scripts for combining those by Veithen, Gonze and Ghosez's formula", "known_error": "The error of these figures isn't known, since our tests against measurement counted no such run."}, "notes": ["The values leave out spin–orbit coupling.", "The remaining notes are on the crystal's structure and ground state.", "With spin–orbit coupling a gap in r²SCAN+rVV10 is usually too narrow, so it needn't be nearer the real one than the gap without."], "caution": "Some of these results are doubtful; see the notes after them.", "structure": {"cell": {"a": 3.996, "b": 16.154, "c": 11.028}, "sites": [["Hf", "4a", 0, 0.1531, 0], ["Ge", "4a", 0, 0.2716, 0.1893], ["Te", "4a", 0, 0.1208, 0.7276], ["Te", "4a", 0, 0.2231, 0.4237], ["Te", "4a", 0, 0.3982, 0.6869], ["Te", "4a", 0, 0.4805, 0.4696]], "relaxed_in": "r²SCAN+rVV10", "starting_structure": "a measured one from the Crystallography Open Database"}, "values": {"largest_r_pm_per_V": null, "largest_n3r_pm_per_V": null, "largest_n3r_over_the_permittivity_along_the_field_pm_per_V": null}, "ground_state": {"method": "r²SCAN+rVV10", "program": "dft", "energy_above_hull_meV_per_atom": 0, "magnetic_order": "none"}, "notes_on_the_results": {"notes": ["This run failed a check, so its figures are only in these notes, as calculated, and aren't given as values. In r²SCAN+rVV10 the least direct gap is only 0.56 eV, under our limit of 0.7 eV, below which a response of third order depends strongly on the gap, and may not be converged.", "The electrons' response keeps r²SCAN's own gap, which is about 0.6 eV on its k-mesh, though a mesh can miss the band edges. The cell is clamped, as above its acoustic resonances, so the part that a piezoelectric strain adds is left out.", "r in pm/V, with its electrons' and its ions' parts in brackets, and x, y and z along a, b and c: r₃₃ = +16.3 (+12.3, +3.95), r₂₃ = +12.8 (+8.79, +4.01), r₄₂ = +7.19 (+5.54, +1.65), r₅₁ = +6.73 (+3.49, +3.24), r₁₃ = +5.05 (+3.79, +1.26), and symmetry gives the rest.", "The largest coefficient for any polarisation of the light and direction of the field is 16.6 pm/V, for light polarised at θ = 29° from z and φ = 90° from x, and a field at θ = 22° from z and φ = 90° from x. The clamped permittivity along that field is 17.8.", "Of that coefficient, taken as positive, the electrons give +12.4 pm/V and the ions +4.21. The ions' largest parts come from the vibrations at 183 cm⁻¹ (+1.04 pm/V, with its kinetic energy 65% on Ge and 34% on Te), 42 cm⁻¹ (+0.86 pm/V, with 76% on Te, 13% on Ge and 11% on Hf) and 143 cm⁻¹ (+0.85 pm/V, with 55% on Hf and 44% on Te).", "The electrons' refractive index n at low frequency is 3.792 for light polarised along a, 3.139 along b and 3.953 along c. A field E changes the refractive index n by −n³rE/2.", "The product n³r reaches 1006 pm/V, for light polarised along c and a field along c. There n is 3.953 and r is 16.3 pm/V, of which the electrons give +12.3 pm/V and the ions +3.95. The ions' largest parts come from the vibrations at 183 cm⁻¹ (+1.40 pm/V, with its kinetic energy 65% on Ge and 34% on Te) and 143 cm⁻¹ (+1.04 pm/V, with 55% on Hf and 44% on Te).", "The ratio of n³r to the clamped permittivity along the field reaches 54.8 pm/V, for light polarised at θ = 16° from z and φ = 89° from x, and a field at θ = 40° from z and φ = 90° from x. There n is 3.872, the clamped permittivity is 15.6, and r is 14.7 pm/V, of which the electrons give +11.1 pm/V and the ions +3.58. The ions' largest parts come from the vibrations at 183 cm⁻¹ (+1.01 pm/V, with its kinetic energy 65% on Ge and 34% on Te) and 143 cm⁻¹ (+0.77 pm/V, with 55% on Hf and 44% on Te).", "The remaining notes are on the crystal's structure and ground state.", "In r²SCAN+rVV10, a gap as narrow as this crystal's is often half the real one, or less."]}, "run_times": {"this_property": ["r²SCAN DFPT Raman tensors and χ⁽²⁾ with their ground state (12 atoms, 24 k-points, 192-point k-mesh for the density and further k-points of its own for the field's response): 42 min on 16 vCPUs (AMD EPYC).", "r²SCAN+rVV10 finite-difference Γ-point phonons with their ground state (12 atoms, 120 k-points): 4.4 min on 16 vCPUs (AMD EPYC).", "r²SCAN DFPT permittivity and Born charges with their ground state (12 atoms, 120 k-points, further k-points of its own for the field's response): 5.6 min on 4 vCPUs (AMD EPYC 9R45).", "Together these used 13 vCPU-hours."]}}